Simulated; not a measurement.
{"formula": "ErCoO3", "space_group": "Pnma", "property": "lattice thermal conductivity", "of": {"temperature_K": 300}, "method": {"name": "the phonons' Boltzmann equation with three-phonon, four-phonon and isotope scattering, and wave-like tunnelling between branches, on forces from r²SCAN+U", "program": "Our DFT code, phono3py 4.13 and FourPhonon 1.3, with our own scripts for the force constants", "known_error": "In our test of r²SCAN near 300 K on 44 crystals that are bonded in three dimensions, it lay typically 13% above single crystals' measured values and 50% above polycrystals', and one in ten was off by a factor of 2."}, "notes": ["The conductivity is a mean over directions, for the perfect lattice as it is at 0 K, whether or not that survives to this temperature.", "The force constants were fitted to the forces in 70 randomly displaced supercells, with Born charges found by perturbation theory in our DFT code with r²SCAN+U.", "The strongest bonds set the cubic forces' share, which says little of a loosely held atom.", "The carriers' medians are weighted by the heat that each mode carries, and that of the free path needn't be the product of the other two. These medians follow whichever modes still carry the heat, so more scattering can raise them.", "Branches are counted from the lowest at each wavevector.", "The phonons' mesh has 315 wavevectors, and a listed mode's share of the heat is that of all its equivalent wavevectors together. The modes nearest Γ also stand for the longer waves that the mesh misses, so their shares, and those of the lowest frequencies, depend on the mesh.", "Tunnelling between branches is in the conductivity, and is left out of the shares of the heat and of the medians.", "The crystal is taken as perfectly ordered, and any mixing of its elements on one kind of site, as in a solid solution, would usually lower the conductivity, and greatly if their masses differ widely.", "The 4f levels of Er, which scatter phonons and hold heat in a real crystal, are left out.", "Wavevectors q are in the reciprocal axes of the conventional cell.", "Our tests of these vibrations against measurement had no crystal with a partly filled 4f shell in the core.", "The remaining notes are on the crystal's structure and ground state.", "Er is calculated as trivalent, with its 4f electrons held in the core, so their moment and levels are left out. Its PAW file is pslibrary's, regenerated with an added f projector that was set by agreement with VASP.", "In a compound of low-spin Fe, Co or Ni without moments, the gap in r²SCAN+U can be too wide as well as too narrow."], "caution": "The crystal's structure or ground state is in some doubt; see the notes after the results.", "values": {"conductivity_W_per_m_K": 11, "conductivity_by_axis_W_per_m_K": {"a": 12, "b": 11, "c": 11}, "isotopically_pure_conductivity_W_per_m_K": 11, "conductivity_in_100_nm_grains_W_per_m_K": 6.3, "conductivity_by_axis_within_one_100_nm_grain_W_per_m_K": {"a": 6.7, "b": 6.3, "c": 5.8}, "frequency_below_which_heat_is_carried_in_100_nm_grains_cm-1": {"50%": 89, "90%": 308}, "percent_of_heat_by_the_lowest_three_branches_in_100_nm_grains": 58, "lattice_thermal_diffusivity_mm2_per_s": 3.6, "isochoric_heat_capacity_MJ_per_m3_K": 3.07, "heat_carriers": {"median_free_path_nm": 81, "median_speed_km_per_s": 3.1, "median_lifetime_ps": 22, "percent_of_heat_capacity_that_carries_half_the_heat": 0.58}, "frequency_below_which_heat_is_carried_cm-1": {"50%": 71, "90%": 251}, "percent_of_heat_by_frequency_cm-1": {"0 to 50": 28, "50 to 100": 48, "100 to 150": 7, "150 to 200": 1, "200 to 250": 5, "250 to 300": 4, "300 to 350": 2, "over 350": 4}, "percent_of_heat_by_branch": {"1": 23, "2": 22, "3": 30, "4": 2, "5": 2, "6": 1, "7 to 60": 20}, "modes_that_carry_the_most_heat": [{"branch": 3, "at": "q = (0, 0, 1/9)", "equivalent_wavevectors": 2, "frequency_cm-1": 45, "speed_km_per_s": 5.9, "lifetime_ps": 110, "percent_of_heat": 6.9}, {"branch": 3, "at": "q = (1/7, 0, 0)", "equivalent_wavevectors": 2, "frequency_cm-1": 54, "speed_km_per_s": 5.7, "lifetime_ps": 51, "percent_of_heat": 3.9}, {"branch": 3, "at": "q = (1/7, 0, 1/9)", "equivalent_wavevectors": 4, "frequency_cm-1": 74, "speed_km_per_s": 5.8, "lifetime_ps": 28, "percent_of_heat": 3.6}, {"branch": 3, "at": "q = (1/7, 1/5, 0)", "equivalent_wavevectors": 4, "frequency_cm-1": 81, "speed_km_per_s": 5.5, "lifetime_ps": 29, "percent_of_heat": 3.5}, {"branch": 3, "at": "q = (1/7, 1/5, 1/9)", "equivalent_wavevectors": 8, "frequency_cm-1": 91, "speed_km_per_s": 5.1, "lifetime_ps": 18, "percent_of_heat": 3.2}, {"branch": 3, "at": "q = (0, 1/5, 0)", "equivalent_wavevectors": 2, "frequency_cm-1": 60, "speed_km_per_s": 6.1, "lifetime_ps": 34, "percent_of_heat": 3.2}, {"branch": 3, "at": "q = (0, 1/5, 1/9)", "equivalent_wavevectors": 4, "frequency_cm-1": 71, "speed_km_per_s": 5.5, "lifetime_ps": 22, "percent_of_heat": 2.6}, {"branch": 1, "at": "q = (0, 1/5, 1/9)", "equivalent_wavevectors": 4, "frequency_cm-1": 41, "speed_km_per_s": 3.3, "lifetime_ps": 54, "percent_of_heat": 2.3}], "heat_capacity_weighted_anharmonic_linewidth_percent_of_frequency": 1.3, "cubic_forces_at_classical_thermal_displacements_percent_of_harmonic": 14, "four_phonon_percent_of_heat_carrying_phonons_scattering": 5, "tunnelling_percent_of_conductivity": 3}, "structure": {"cell": {"a": 5.401, "b": 7.308, "c": 5.083}, "sites": [["Er", "4c", 0.0734, 0.25, 0.5205], ["Co", "4a", 0, 0, 0], ["O", "4c", 0.4703, 0.25, 0.3968], ["O", "8d", 0.1981, 0.5515, 0.3081]], "relaxed_in": "r²SCAN+U (U = 2.3 eV on Co)", "starting_structure": "a measured one from the Crystallography Open Database"}, "ground_state": {"method": "r²SCAN+U", "program": "our DFT code", "energy_above_hull_meV_per_atom": 0, "magnetic_order_without_4f_moments": "none"}, "notes_on_the_results": {"notes": ["The conductivity would be 5% higher without four-phonon scattering, and 1% lower in the relaxation-time approximation.", "Our own correction for the longest sound waves, which phono3py's mesh samples poorly, gives 17% of the conductivity.", "The grains' walls are taken to scatter every phonon. The conductivity in grains includes 0.34 W/(m K) of tunnelling, which was calculated again with the walls' scattering added to the modes' widths. The values by axis within one grain include tunnelling.", "Tunnelling isn't calculated again for the mean values without four-phonon scattering and with one isotope of each element, but is held at 0.33 W/(m K).", "By the fitted force constants, the lowest optical mode at Γ is 95 cm⁻¹, moving the atoms mostly along b, with 88% of its kinetic energy on Er; and the lowest mode of the waves that double the cell, at q = (0, 1/2, 0), is 69 cm⁻¹, moving the atoms mostly along c, with 72% of its kinetic energy on Er, 14% on Co and 13% on O. A mode can be low because its atoms are heavy, so these shares needn't show which atom is held most loosely.", "A separate calculation of its harmonic spectrum, by frozen waves, found no imaginary mode at its own wavevectors.", "The remaining notes are on the crystal's structure and ground state.", "Learned potentials relaxed some other structures of this formula and put them higher, and DFT didn't calculate them, so one may still be lower."]}, "run_times": {"this_property": ["Drawing of randomly displaced supercells: 2 s on 4 vCPUs (AMD EPYC).", "Our DFT code, r²SCAN+U single point, 74 runs: from 15 s (60 atoms, 12 k-points) to 2.0 min (100 atoms, 12 k-points) on 16 vCPUs (Intel Xeon), summing to 48 min.", "Our DFT code, r²SCAN+U DFPT permittivity and Born charges with their ground state (20 atoms, 72 k-points, 288-point k-mesh for the field's response in a reduced basis): 3.4 min on 16 vCPUs (Intel Xeon).", "phono3py and FourPhonon, phonon Boltzmann transport with three-phonon scattering and randomly sampled four-phonon processes, after a fit of force constants to given forces (20 atoms, 315 three-phonon q-points): 4.8 min on 16 vCPUs (Intel Xeon).", "Together these used 15 vCPU-hours."]}}